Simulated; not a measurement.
{"formula": "Y11In9Ga4", "space_group": "Cmmm", "property": "relaxed structure and formation energy", "method": {"name": "r²SCAN", "program": "dft", "known_error": "On alloys and other crystals with few anions or none in our tests, it missed measured formation enthalpies by 0.05 eV per atom and volumes by 1.5% on average. Its competing phases and elements may have used any of our builds. Put on one zero, their energies agreed within 0.13 meV per atom in nine of ten, but about one magnetic run in fifty ended in another state."}, "notes": ["A learned potential took the relaxation's first steps, and DFT finished it. No distortion of lower symmetry was looked for, except any that an order of spins or orbitals brings, so the crystal may be unstable against one.", "The hull is built from a list of measured and predicted phases of these elements, in the same method. Most of those were relaxed by a learned potential and then loosely by DFT, which in a few left the potential's cell as it was.", "In our tests the cohesive energies of 22 transition metals missed by 0.4 eV per atom on average, and a compound carries its elements' errors in proportion.", "The states at the Fermi level are averaged over about 0.1 eV.", "A label such as Y1 counts that element's sites, in the structure's order.", "The formation energy is relative to hcp Y (ferromagnetic in r²SCAN, unlike the real metal; the moments lower that metal by about 40 meV per Y atom), tetragonal In and α-Ga.", "Our list of phases has no other structure of this formula, so none was compared.", "r²SCAN can give a metal moments that are too large, or that the real one lacks, and can choose the wrong order."], "caution": "Some of these results are doubtful; see the notes after them.", "structure": {"cell": {"a": 13.489, "b": 20.479, "c": 4.361}, "sites": [["Y", "2a", 0, 0, 0], ["Y", "4g", 0.2999, 0, 0], ["Y", "4i", 0, 0.1726, 0], ["Y", "4i", 0, 0.3693, 0], ["Y", "8p", 0.2426, 0.1681, 0], ["In", "2c", 0.5, 0, 0.5], ["In", "8q", 0.1152, 0.2622, 0.5], ["In", "8q", 0.1342, 0.0763, 0.5], ["Ga", "8q", 0.151, 0.4012, 0.5]], "relaxed_in": "r²SCAN", "before_relaxation": {"source": "a calculated one from the Alexandria database", "space_group": "Cmmm", "cell": {"a": 13.636, "b": 20.56, "c": 4.35}, "sites": [["Y", "2a", 0, 0, 0], ["Y", "4g", 0.2991, 0, 0], ["Y", "4i", 0, 0.1724, 0], ["Y", "4i", 0, 0.3698, 0], ["Y", "8p", 0.2447, 0.1679, 0], ["In", "2c", 0.5, 0, 0.5], ["In", "8q", 0.1152, 0.2608, 0.5], ["In", "8q", 0.133, 0.0771, 0.5], ["Ga", "8q", 0.1503, 0.4015, 0.5]]}}, "values": {"formation_energy_eV_per_atom": -0.645, "energy_above_hull_meV_per_atom": 30, "cohesive_energy_eV_per_atom": 3.91, "band_gap_eV": 0.0, "states_at_fermi_level_per_eV_per_atom": 0.35, "unenhanced_sommerfeld_coefficient_mJ_per_K2_per_mol_of_atoms": 0.82, "density_g_per_cm3": 6.31, "volume_Å3_per_atom": 25.1, "magnetic_order": "antiferromagnetic", "kind_of_order_is_decided_in_this_method": false, "net_moment_μB_per_formula_unit": 0.0, "dimensions_of_bonding": 3, "is_polar": false, "nearest_neighbours_Å": {"In–Ga": 2.87, "Y–Ga": 2.97, "Y–In": 3.23}, "neighbours": {"Y1": "8 In at 3.24 Å and 2 Y at 3.54 Å", "Y2 and Y4": "4 Ga at 3.05 Å, 6 In at 3.45 to 3.49 Å and 2 Y at 3.53 to 3.56 Å", "Y3": "8 In (4 at 3.25 and 4 at 3.45 Å) and 3 Y (2 at 3.27 and 1 at 3.54 Å)", "Y5": "2 Ga at 2.97 Å, 6 In (2 at 3.23, 2 at 3.24 and 2 at 3.38 Å) and 4 Y at 3.27 to 3.56 Å [distorted cuboctahedron]", "In1": "4 Ga at 2.87 Å and 8 Y (4 at 3.45 and 4 at 3.47 Å) [cuboctahedron]", "In2 and In3": "1 Ga at 2.89 to 2.93 Å, 2 In (1 at 3.11 to 3.12 and 1 at 3.62 to 3.67 Å) and 8 Y at 3.23 to 3.49 Å", "Ga": "3 In (1 at 2.87, 1 at 2.89 and 1 at 2.93 Å) and 6 Y (2 at 2.97 and 4 at 3.05 Å)"}, "lowest_mixture_of_other_formulas": [{"formula": "YIn", "space_group": "Cmcm", "share_of_atoms": 0.583, "formation_energy_eV_per_atom": -0.621, "structure_is_by_analogy": true}, {"formula": "Y2InGa2", "space_group": "P4/mbm", "share_of_atoms": 0.417, "formation_energy_eV_per_atom": -0.751, "structure_is_from": "OQMD"}], "energy_above_that_mixture_meV_per_atom": 30}, "notes_on_the_results": {"notes": ["The YIn in the mixture lies 17 meV per atom below a measured form, which is in space group Pm-3m (COD 1539397).", "The relaxed crystal is itself among the listed phases, one from Alexandria.", "The magnetic order is undecided, since the lowest states are too close to rank with confidence."]}, "run_times": {"relaxation_and_ground_state": ["The learned potential PET-MAD, first guess at the structure, which DFT may not use (24 atoms): 12 s on 4 vCPUs (AMD EPYC).", "r²SCAN single point (24 atoms, 16 k-points, spin-polarised): 24 s on 4 vCPUs (AMD EPYC).", "r²SCAN single point, 18 runs: from 17 s (24 atoms, 72 k-points, light settings) to 2.0 min (48 atoms, 40 k-points, spin-polarised, light settings) on 16 vCPUs, summing to 19 min.", "r²SCAN relaxation, 2 runs (24 atoms, spin-polarised): 71 s (81 k-points, 5 steps) and 1.9 min (144 k-points, 4 steps) on 16 vCPUs (Intel Xeon).", "r²SCAN single point with band energies (48 atoms, 72 k-points, bands at 56 k-points, spin-polarised): 3.4 min on 16 vCPUs (AMD EPYC).", "Together these used 6.9 vCPU-hours."]}}